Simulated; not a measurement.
{"formula": "La2MgZnS5", "space_group": "Cmc2_1", "property": "refractive index and optical absorption", "method": {"name": "r²SCAN by independent particles, moved to HSE06's gap, without excitons, local fields, phonons or spin–orbit coupling", "program": "dft", "known_error": "In our tests on 54 crystals with direct gaps over 1.2 eV, it missed the refractive index measured below the gap by 3% on average, while Abbe numbers were about a quarter too high, and absorption near the edge was often only half the measured."}, "notes": ["r²SCAN misplaces the f levels of La, so the transitions from or to them are unreliable.", "The onsets share the error of HSE06's gap. In our tests on 150 semiconductors to which it gave 1 to 4 eV, HSE06 missed the measured gap by 0.3 eV on average, and was up to about 1 eV too narrow in ionic ones.", "Coordinates of k are in the reciprocal axes of the conventional cell.", "The remaining notes are on the crystal's structure and ground state.", "The gap in r²SCAN is typically 20 to 30% too narrow, by our tests."], "values": {"refractive_index_at_long_wavelengths": 2.53, "electronic_permittivity": 6.42, "refractive_index_at_589_nm": 2.7, "refractive_index_at_589_nm_by_polarisation": {"along a": 2.71, "along b": 2.69, "along c": 2.7}, "birefringence_at_long_wavelengths": 0.017, "birefringence_at_589_nm": 0.015, "abbe_number": null, "onset_of_direct_absorption_at_1_per_μm_eV": 2.56, "onset_above_band_gap_eV": 0.54, "onset_of_direct_absorption_at_10_per_μm_eV": 3.68, "direct_absorption_at_589_nm_per_μm": 0, "efficiency_of_an_ideal_solar_cell_0.5_μm_thick_by_direct_absorption_percent": 9.7}, "structure": {"cell": {"a": 3.962, "b": 16.786, "c": 11.634}, "sites": [["La", "4a", 0, 0.1153, 0], ["La", "4a", 0, 0.1325, 0.3841], ["Mg", "4a", 0, 0.2045, 0.6759], ["Zn", "4a", 0, 0.4448, 0.2333], ["S", "4a", 0, 0.0493, 0.6332], ["S", "4a", 0, 0.2888, 0.0263], ["S", "4a", 0, 0.3123, 0.3279], ["S", "4a", 0, 0.3547, 0.687], ["S", "4a", 0, 0.4968, 0.9119]], "relaxed_in": "r²SCAN", "starting_structure": "a calculated one from the Alexandria database"}, "ground_state": {"method": "r²SCAN", "program": "dft", "energy_above_hull_meV_per_atom": 15, "magnetic_order": "none"}, "notes_on_the_results": {"notes": ["Every transition is moved up by 0.46 eV, which makes the least direct gap 2.24 eV, as in HSE06. The band gap in HSE06 is 2.02 eV, and without phonons nothing is absorbed between the two.", "The transition across r²SCAN's least direct gap, at a point near k = (0, 0.63, 0), is forbidden or nearly so: its Kane energy 2|p|²/m is under 0.01 eV. The first transition at that point whose mean Kane energy is 1 eV or more lies 1.63 eV higher.", "Direct absorption that is under 1 per μm, but can still matter in a thick piece, begins at the least direct gap of 2.24 eV.", "Some polarisation reaches 1 per μm at 2.44 eV, and at 2.67 eV all of them do, a spread of 0.23 eV. By axis, it is first reached at 2.54 eV along a, 2.67 eV along b and 2.44 eV along c.", "Up to 9 eV, the mean ε₂, smoothed, has a peak of 11 at 6.4 eV.", "The mean index rises by 0.1568 from 656 to 486 nm, for an Abbe number of 10.8, which doesn't count, since the crystal absorbs at or near those wavelengths.", "Sunlight (AM1.5G) offers 14.2 mA/cm² above the band gap of 2.02 eV, of which a film 500 nm thick on a mirror, with no reflection at its front, absorbs 6.2 by direct transitions. With only the radiative loss of a perfect absorber with that gap, a film's efficiency would be 9.7%."]}, "run_times": {"this_property": ["HSE06 single point with band energies (18 atoms, 24 k-points, bands at 3 k-points): 33 s on 16 vCPUs (AMD EPYC).", "r²SCAN single point with independent-particle optics, 2 runs (18 atoms, 81 k-points): 60 s (1 k-point for the optics, 78 empty bands) and 17 min (122 empty bands) on 4 vCPUs (AMD EPYC).", "Together these used 82 vCPU-minutes."]}}